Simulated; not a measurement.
{"formula": "BaFe2AmO5", "space_group": "P4/mmm", "property": "electric field gradients and quadrupole couplings", "method": {"name": "r²SCAN+U (U = 2.5 eV on Fe)", "program": "dft", "known_error": "In our tests on 74 crystals, none a known magnet or with a U, 83 quadrupole couplings lay typically 10% from the measured ones, but small ones can be far off, and in four salts with nearly degenerate d orbitals Fe's Mössbauer splittings were mostly 1.6 to 3 times too large."}, "notes": ["The gradients are for atoms at rest. Vzz is the tensor's principal value of largest size. A coupling is the size of eQVzz/h, for the isotope's tabulated quadrupole moment Q (Stone, IAEA, INDC(NDS)-0833, 2021). A site's number counts its element's sites in the structure's order.", "Spin–orbit coupling is left out, which can move the gradients at and beside Am. In our tests it moved some heavy elements' by next to nothing, and Bi's in Bi₂Se₃ by over half.", "The gradients are those of the magnetic state, whose order, uneven filling of the orbitals or slight distortion can give a site a gradient or an asymmetry that the structure's symmetry forbids. Where it makes a site's atoms differ, the largest is given. An NQR line leaves out the hyperfine field of that order, which would split it.", "The remaining notes are on the crystal's structure and ground state.", "Nearly all the compounds of Am from which the hull is built are copies of like elements' compounds, so a missing competing phase is likelier than usual.", "A partly filled 5f shell has several states in r²SCAN, and a calculation can end in one that is up to 0.1 eV per atom above the lowest, with another gap and another ranking of the magnetic orders. In our tests against measurement, r²SCAN bound trivalent americium too weakly, by about 0.8 eV for each Am atom, and tetravalent by 0.4. So it can make americium divalent where it really isn't.", "The ground state's moments on americium are the spins alone, without the orbital moments that spin–orbit coupling brings. In trivalent americium, the usual kind, the orbital moment cancels the spin, so americium may really have no moment.", "r²SCAN puts the filled 5f levels of americium too high and the empty ones too low, which can close a gap.", "r²SCAN+U can choose the wrong magnetic order, or give one to a crystal that really has none."], "caution": "Some of these results are doubtful; see the notes after them.", "values": {"sites": {"Ba": {"Vzz_1e21_V_per_m2": 8.51, "asymmetry": 0.08, "isotope": "137Ba", "quadrupole_coupling_size_MHz": 48.6, "highest_NQR_line_MHz": 24.3}, "Fe": {"Vzz_1e21_V_per_m2": -2.0, "asymmetry": 0.32}, "Am": {"Vzz_1e21_V_per_m2": null}, "O1": {"Vzz_1e21_V_per_m2": 6.42, "asymmetry": 0.02, "Vzz_axis": "along c (towards a neighbouring Fe)", "isotope": "17O", "quadrupole_coupling_size_MHz": 3.97, "highest_NQR_line_MHz": 1.19}, "O2": {"Vzz_1e21_V_per_m2": 4.08, "asymmetry": 0.3, "Vzz_axis": "at right angles to c (towards a neighbouring Fe)", "isotope": "17O", "quadrupole_coupling_size_MHz": 2.52, "highest_NQR_line_MHz": 0.744}}}, "structure": {"cell": {"a": 3.965, "c": 7.608}, "sites": [["Ba", "1a", 0, 0, 0], ["Fe", "2h", 0.5, 0.5, 0.2657], ["Am", "1b", 0, 0, 0.5], ["O", "1c", 0.5, 0.5, 0], ["O", "4i", 0, 0.5, 0.3057]], "relaxed_in": "r²SCAN+U (U = 2.5 eV on Fe)", "starting_structure": "a calculated one, made by putting other elements into a structure from the Materials Project or the Crystallography Open Database, with its cell estimated from like compounds, by learned potentials and a fit to DFT's volumes"}, "ground_state": {"method": "r²SCAN+U", "program": "dft", "energy_above_hull_meV_per_atom": 18, "magnetic_order": "antiferromagnetic"}, "notes_on_the_results": {"notes": ["In 10²¹ V/m², Vzz comes out as −5.77 (asymmetry 0.47) at Am. That isn't given as a value, since the f shell may be partly filled, and this calculation can't be relied on for which of its orbitals are filled.", "By Löwdin's projections, O1's p orbital along the axis of Vzz holds 1.63 electrons, and the two across it 1.73 each on average; O2's p orbital along the axis of Vzz holds 1.65 electrons, and the two across it 1.70 each on average. These counts move charge from anions to cations, so they compare only between sites with like neighbours, and to about 0.03 electron. In our tests an imbalance of under 0.2 electron followed the gradient poorly.", "At Ba and Fe, a coarser mesh of k-points may change the gradient by up to a quarter, or by 0.04 × 10²¹ V/m² where it is small.", "The remaining notes are on the crystal's structure and ground state.", "The crystal lies 18 meV per atom above another structure of this formula, one built by analogy with a form of BaNdFe₂O₅, in space group Pmma.", "The lowest calculated mixture of competing phases rests on the fitted energy of Fe, with which that metal's compounds are usually off by 0.1 eV for each of its atoms, and seldom by over 0.3. Alloys and other metal-rich compounds of Fe are left out in r²SCAN+U, and one of them might lower the mixture.", "In its magnetic order, a distortion strains the crystal by up to 0.2%, which is averaged out in the structure that is given.", "The electrons with a U may settle in several states, and this is the lowest that a search found in this cell.", "The crystal comes out as a metal with its U, which suits insulators: a U favours moments, and an order of charges or orbitals that would open a gap can be missed.", "Spin–orbit coupling takes the ground state's density of states at the Fermi level from 0.06 to 0.10 per eV per atom."]}, "run_times": {"this_property": ["r²SCAN+U single point with electric field gradients, 2 runs (18 atoms, spin-polarised): 40 s (392 k-points) and 58 s (768 k-points) on 16 vCPUs (AMD EPYC).", "r²SCAN+U single point (18 atoms, 400 k-points, spin-polarised): 58 s on 16 vCPUs (AMD EPYC).", "Together these used 42 vCPU-minutes."]}}